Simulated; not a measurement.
{"formula": "Mg3(BO3)2", "space_group": "Pnnm", "property": "relaxed structure and ground state", "method": {"name": "PBEsol", "program": "dft", "in_general": "The crystal is relaxed with density functional theory in a plane-wave PAW code, using PBEsol, a GGA functional, with spin. DFT starts from a learned potential's guess (PET-MAD or PET-OMat) where that lies near the starting structure, and from the starting structure too where the guess goes far. A few collinear magnetic orders are tried wherever a moment survives, and the relaxation keeps the starting symmetry unless such an order lowers it. All this is at 0 K, for perfectly ordered crystals, without zero-point energy, spin–orbit coupling, a Hubbard U or long-range dispersion forces."}, "structure": {"cell": {"a": 4.504, "b": 5.389, "c": 8.434}, "sites": [["Mg", "2a", 0, 0, 0], ["Mg", "4f", 0, 0.5, 0.1869], ["B", "4g", 0.4534, 0.2568, 0], ["O", "4g", 0.2506, 0.677, 0], ["O", "8h", 0.2022, 0.7042, 0.3608]], "relaxed_in": "PBEsol", "starting_structure": "a measured one from the Crystallography Open Database", "before_relaxation": {"space_group": "Pnnm", "cell": {"a": 4.497, "b": 5.398, "c": 8.416}, "sites": [["Mg", "2a", 0, 0, 0], ["Mg", "4f", 0, 0.5, 0.1872], ["B", "4g", 0.4547, 0.2546, 0], ["O", "4g", 0.2502, 0.6778, 0], ["O", "8h", 0.2029, 0.7045, 0.3613]]}}, "values": {"volume_Å3_per_atom": 9.3, "density_g_per_cm3": 3.09, "formation_energy_eV_per_atom": -2.711, "band_gap_eV": 5.27, "least_direct_gap_eV": 5.59, "magnetic_order": "none"}, "measured": ["Measured at an unlisted temperature: a = 4.497 Å, b = 5.398 Å and c = 8.416 Å (Zeitschrift für Kristallographie 166, 129, 1984; COD 9011448). The relaxed volume is 0.2% larger. In the measured cell, the relaxed fractional coordinates put every atom within 0.02 Å of its measured place."], "notes_on_the_results": {"notes": ["Relaxed Mg₃(BO₃)₂: space group Pnnm, 22 atoms in the primitive cell, 9.30 Å³ per atom, 3.09 g/cm³", "Neighbours: Mg1 has 6 O (2 at 2.07 and 4 at 2.09 Å) [MgO₆ octahedron, angles 68 to 112°]. Mg2 has 6 O (2 at 2.05, 2 at 2.12 and 2 at 2.16 Å) [MgO₆ octahedron, angles 82 to 105°]. B has 3 O (1 at 1.38 and 2 at 1.40 Å). O1 has 1 B at 1.38 Å and 3 Mg (1 at 2.07 and 2 at 2.16 Å). O2 has 1 B at 1.40 Å and 3 Mg (1 at 2.05, 1 at 2.09 and 1 at 2.12 Å). The shortest Mg–Mg distance is 3.12 Å.", "Formation energy: −2.711 eV per atom, from hcp Mg (space group P6_3/mmc), α-rhombohedral B (space group R-3m) and O₂ molecules.", "Magnetism: no moments survive from a start with parallel spins.", "Band gap (PBEsol): 5.27 eV, indirect, from a point near k = (0.43, 0, 0) to Γ. The least direct gap is 5.59 eV, at Γ. Here k is in the reciprocal axes of the conventional cell."]}, "run_times": {"this_calculation": ["The learned potential PET-MAD, first guess at the structure, which DFT may not use (22 atoms): 10 s on 4 vCPUs (Intel Xeon).", "PBEsol single point, 2 runs (22 atoms): 10 s (48 k-points, spin-polarised) and 10 s (180 k-points) on 4 vCPUs (AMD EPYC).", "PBEsol relaxation (22 atoms, 48 k-points, 5 steps): 11 s on 4 vCPUs (AMD EPYC).", "PBEsol single point with band energies (22 atoms, 48 k-points, bands at 86 k-points): 14 s on 16 vCPUs (Intel Xeon).", "PBEsol single point with band energies (22 atoms, 48 k-points, bands at 16 k-points): 6 s on 4 vCPUs (AMD EPYC).", "Together these used 6.9 vCPU-minutes."]}}